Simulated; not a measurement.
{"formula": "Ni7Pt", "space_group": "Fm-3m", "property": "optical response and colour of a metal", "method": {"name": "r²SCAN", "program": "dft", "known_error": "In our tests on 21 metals, its reflectance near 633 nm missed the measured one by 4 percentage points in the median, but by 19 to 28 in copper, TiN and AuAl₂, and in an earlier test by 38 in VN."}, "notes": ["The spectrum is that of independent particles, without local fields or spin–orbit coupling. The free electrons' damping isn't calculated, but taken as 0.1 eV. The transitions between bands are smeared by 0.1 eV, and their lifetimes, which would smooth peaks and dips, are left out.", "A reflectance is a flat surface's at normal incidence, and the colour is that of its mirror reflection in daylight. They and ε are means over polarisations. The film is free-standing and has that mean ε, and the sunlight is AM1.5G. The sphere is far smaller than the wavelength, and a value for a range is a mean over photon energy.", "These are the figures of the magnetic order that is given, and can change much with that order. The plasma energy and colour can be far off if the moments are false.", "The lowest plasmon is taken as the first energy at which ε₁ rises through zero with an ε₂ under 2, or under 5 if that zero is sharp.", "The remaining notes are on the crystal's structure and ground state.", "r²SCAN can give a metal moments that are too large, or that the real one lacks, and can choose the wrong order."], "structure": {"cell": {"a": 7.119}, "sites": [["Ni", "4a", 0, 0, 0], ["Ni", "24d", 0, 0.25, 0.25], ["Pt", "4b", 0.5, 0.5, 0.5]], "relaxed_in": "r²SCAN", "starting_structure": "a calculated one from the Alexandria database"}, "values": {"unscreened_plasma_energy_of_free_electrons_eV": 6.24, "lowest_plasmon_eV": null, "interband_onset_eV": null, "reflectance_percent": {"450 nm": 71, "550 nm": 69, "633 nm": 69, "650 nm": 69}, "permittivity_at_633_nm": {"ε1": -14, "ε2": 26}, "interband_ε2": {"0.5 eV": 72, "0.75 eV": 38, "1 eV": 32, "1.25 eV": 32, "1.5 eV": 32, "2 eV": 25, "3 eV": 9.7, "5 eV": 5.0}, "plasmonic_quality_−ε1/ε2_at_633_nm": 0.53, "colour_CIELAB": {"L*": 87, "a*": -1, "b*": -1, "C*": 1}, "sunlight_absorbed_by_an_opaque_piece_percent": 27, "daylight_through_a_10_nm_film_percent": 17, "absorption_of_a_small_sphere_in_water_um2_per_um3": {"400 to 700 nm": 13, "700 to 1350 nm": 3.5}, "mean_interband_ε2_from_800_to_2500_nm": 38}, "ground_state": {"method": "r²SCAN", "program": "dft", "energy_above_hull_meV_per_atom": 10, "magnetic_order": "ferromagnetic"}, "notes_on_the_results": {"notes": ["The mean ε₁ first rises through zero at 10.51 eV, but with an ε₂ of 2.2 that is too damped to count as a plasmon. With such a loss a zero counts only if its width is under a fifth of its energy, and this one's width is 6.83 eV. The mean ε has no plasmon up to 24 eV.", "The mean ε₂ of the transitions between bands is already over 1 at 0.3 eV, the lowest energy that is looked at, so no onset is given.", "The absorption of a small sphere of it in water has no strong, clear peak between 0.5 and 5 eV, but rises to 98 μm² per μm³ by 5 eV. The sphere's plasmon needs ε₁ near −3.5 and a small ε₂."]}, "run_times": {"this_property": ["r²SCAN single point with independent-particle optics (8 atoms, 1,024 k-points, 71 empty bands, spin-polarised): 6.4 min on 4 vCPUs (AMD EPYC)."]}}